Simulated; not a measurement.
{"formula": "In2Sn2O7", "space_group": "Fd-3m", "property": "lattice thermal conductivity", "of": {"temperature_K": 300}, "method": {"name": "harmonic phonons by finite displacements in r²SCAN", "program": "Our DFT code for the forces and phonopy 4.13 for the interpolation, with our own scripts for the force constants and sums", "known_error": "In our tests of r²SCAN, 11 of 136 crystals with a measured structure had an imaginary mode, and in 7 crystals whose lowest mode was at 20i to 73i cm⁻¹, VASP's lay within 9 cm⁻¹ of it."}, "notes": ["The values leave out spin–orbit coupling.", "The remaining notes are on the crystal's structure and ground state.", "The gap of an oxide of Zn, Cd, In or tetravalent Sn in r²SCAN is often half the real one."], "caution": "Some of these results are doubtful; see the notes after them.", "values": {"conductivity_W_per_m_K": null}, "structure": {"origin_choice": 2, "cell": {"a": 10.235}, "sites": [["In", "16c", 0, 0, 0], ["Sn", "16d", 0.5, 0.5, 0.5], ["O", "8a", 0.125, 0.125, 0.125], ["O", "48f", 0.4087, 0.125, 0.125]], "relaxed_in": "r²SCAN", "starting_structure": "a calculated one from the Alexandria database"}, "ground_state": {"method": "r²SCAN", "program": "our DFT code", "energy_above_hull_meV_per_atom": 100, "magnetic_order": "none"}, "notes_on_the_results": {"notes": ["No conductivity was calculated, since the Boltzmann equation needs every phonon to be real.", "There are imaginary modes at 1 of the 3 wavevectors that were calculated. The lowest calculated mode is 100i cm⁻¹ at X. It has 79% of its kinetic energy on O and 19% on Sn. O moves furthest. So the crystal would distort at 0 K, unless zero-point motion prevents it. Heat can make such a structure stable, which harmonic phonons can't show."]}, "run_times": {"this_property": ["Our DFT code, r²SCAN single point (22 atoms, 128 k-points): 11 s on 4 vCPUs (AMD EPYC).", "Our DFT code, r²SCAN single point, 19 runs: from 17 s (22 atoms, 128 k-points) to 60 s (44 atoms, 64 k-points) on 16 vCPUs (AMD EPYC), summing to 12 min.", "Our DFT code, r²SCAN DFPT permittivity and Born charges with their ground state (22 atoms, 5×5×5 k-mesh, further k-points of its own for the field's response): 53 s on 16 vCPUs (AMD EPYC).", "phonopy, phonon spectrum and thermal properties from given force constants (22 atoms): 5 s on 4 vCPUs (AMD EPYC).", "phonopy, phonon density of states from given force constants (22 atoms): 3 s on 4 vCPUs (AMD EPYC).", "Together these used 3.5 vCPU-hours."]}}